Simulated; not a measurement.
{"formula": "Cu2ZnSnTe2Se2", "space_group": "Fmm2", "property": "electronic permittivity and Born charges", "method": {"name": "HSE06 perturbation theory, with the ions held, on the structure from r²SCAN+rVV10", "program": "dft", "known_error": "In our tests of HSE06 on 19 crystals without moments, the electronic permittivity was typically 2% from the measured one, and at worst 35% too low."}, "notes": ["HSE06, or a U, can also open a gap in a crystal that is really a metal, and an insulator's response then doesn't apply to it.", "The structure's stability wasn't tested in HSE06.", "The remaining notes are on the crystal's structure and ground state.", "The ground state's two gaps alone don't show whether spin–orbit coupling has inverted the bands.", "r²SCAN+rVV10 puts Cu's and Ag's filled d levels too high, so such a compound's gap is typically 0.6 to 1.1 eV too narrow, and can close."], "caution": "Some of these results are doubtful; see the notes after them.", "structure": {"cell": {"a": 8.273, "b": 8.376, "c": 11.742}, "sites": [["Cu", "8b", 0.25, 0.25, 0], ["Zn", "4a", 0, 0, 0.2274], ["Sn", "4a", 0, 0, 0.7329], ["Te", "8c", 0, 0.2368, 0.3743], ["Se", "8d", 0.2429, 0, 0.1029]], "relaxed_in": "r²SCAN+rVV10", "starting_structure": "a calculated one from the Open Quantum Materials Database"}, "values": {"electronic_permittivity": null, "refractive_index": null, "principal_refractive_indices": null, "birefringence": null, "reflectance_below_the_gap": null, "electronic_polarisability_Å3_per_formula_unit": null, "electronic_permittivity_tensor": null, "born_charges_e": null}, "ground_state": {"method": "r²SCAN+rVV10", "program": "dft", "energy_above_hull_meV_per_atom": 46, "magnetic_order": "none"}, "notes_on_the_results": {"notes": ["The numbers that follow are only as calculated, and are too unsure to count as results. The response to a field didn't converge with the k-points of our usual mesh, and no finer one was run.", "Electronic permittivity ε∞, with the ions held: 8.45 along a, 9.42 along b and 9.32 along c, with a mean of 9.06. Well below the gap and above the vibrations, the mean gives a refractive index of 3.010, and the birefringence is 0.161.", "Born charges in e, as means over directions: Cu +0.93, Zn +2.20 (principal values +1.91, +2.17 and +2.51), Sn +2.80, Te −1.43 (principal values −2.06, −1.43 and −0.81), Se −2.00 (principal values −2.84, −1.62 and −1.53).", "The crystal has no gap in r²SCAN+rVV10, and a separate run found one of 0.26 eV in HSE06. Band gap in HSE06, with spin–orbit coupling: 0.17 eV, against 0.26 eV without it. With it the least direct gap is 0.27 eV.", "Where the gap without exact exchange is narrow or closed, as it is here, HSE06's electronic permittivity can be far off."]}, "run_times": {"this_property": ["HSE06 single point (8 atoms, 45 k-points): 24 s on 16 vCPUs (AMD EPYC).", "HSE06 DFPT permittivity and Born charges with their ground state (8 atoms, 45 k-points): 19 min on 16 vCPUs (AMD EPYC).", "Together these used 5.2 vCPU-hours."]}}